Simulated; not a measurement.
{"formula": "Ag3BO3", "space_group": "R-3c", "property": "effective masses", "method": {"name": "r²SCAN without spin–orbit coupling or phonons, as the bare bands' conductivity masses, averaged over each edge's carriers at 300 K", "program": "The DFT code and BoltzTraP2 26.3.1"}, "notes": ["A carrier's mass is the harmonic mean over directions.", "The distance to the next band is the least at one k-point, among the states within 0.1 eV of the edge.", "Coordinates of k are in the reciprocal axes of the conventional cell.", "The remaining notes are on the crystal's structure and ground state.", "r²SCAN puts Cu's and Ag's filled d levels too high, so such a compound's gap is typically 0.8 to 1.5 eV too narrow, and can close."], "caution": "Some of these results are doubtful; see the notes after them.", "structure": {"cell": {"a": 9.93, "c": 13.399}, "sites": [["Ag", "36f", 0.0025, 0.4945, 0.1232], ["B", "12c", 0, 0, 0.1252], ["O", "36f", 0.0093, 0.143, 0.1247]], "relaxed_in": "r²SCAN", "starting_structure": "a measured one from the Crystallography Open Database"}, "values": {"electron_mass_mₑ": 0.6, "electron_masses_by_direction_mₑ": {"in the ab plane": 0.55, "along c": 0.72}, "electron_density_of_states_mass_mₑ": 0.59, "effective_density_of_conduction_states_at_300_K_per_cm3": 1.1e+19, "conduction_bottom_at": "Γ", "distance_to_the_next_conduction_band_eV": 1.51, "hole_mass_mₑ": 3.1, "hole_masses_by_direction_mₑ": {"in the ab plane": 4.0, "along c": 2.1}, "hole_density_of_states_mass_mₑ": 8.9, "effective_density_of_valence_states_at_300_K_per_cm3": 6.7e+20, "valence_top_at": "zone-boundary point k = (0, 0.5, 1)", "distance_to_the_next_valence_band_eV": 0.04}, "ground_state": {"method": "r²SCAN", "program": "dft", "energy_above_hull_meV_per_atom": 0, "magnetic_order": "none"}, "notes_on_the_results": {"notes": ["The gap of these bands, 1.19 eV, is well under HSE06's with spin–orbit coupling, 2.21, so their edges may be other states than the real ones, or have other shapes."], "on_the_method": {"known_error": "We have no test on bands as narrow as its holes', whose masses depend strongly on the functional, and whose real carriers often hop as small polarons."}}, "run_times": {"this_property": ["r²SCAN single point with band energies, 6 runs (28 atoms, 32 k-points): from 9 s (bands at 26 k-points) to 33 s (bands at 320 k-points) on 16 vCPUs (AMD EPYC), summing to 2.2 min.", "BoltzTraP2, band interpolation and Boltzmann transport (28 atoms, 9 bands, 501 irreducible k-points): 13 s on 4 vCPUs (AMD EPYC).", "Together these used 37 vCPU-minutes."]}}